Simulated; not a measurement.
{"formula": "SbTe", "space_group": "Imm2", "property": "plasma frequency and Fermi velocity", "method": {"name": "r²SCAN+rVV10", "program": "The DFT code and BoltzTraP2 26.3.1", "known_error": "In our tests on 28 metals, its plasma frequencies missed the measured ones by 13% in the median and were mostly too high, most of all in the magnets Fe and FeSn, at 1.7 and 2.6 times the measured."}, "notes": ["BoltzTraP2 interpolated the bands from 14700 irreducible k-points. The sums over the Fermi surface are at 300 K, without spin–orbit coupling. The plasma frequency is Drude's, unscreened. All electrons are taken to have one mean free path λ, which isn't calculated. Correlations that make electrons heavier are left out."], "caution": "Some of these results are doubtful; see the notes after them.", "structure": {"cell": {"a": 4.187, "b": 15.042, "c": 4.277}, "sites": [["Sb", "4d", 0, 0.0975, 0], ["Te", "4d", 0, 0.3601, 0.0517]], "relaxed_in": "r²SCAN+rVV10", "starting_structure": "a calculated one from the Alexandria database"}, "values": {"plasma_frequency_eV": 0.69, "rms_fermi_velocity_1e5_m_per_s": 4.64, "resistivity_times_mean_free_path_1e-16_ohm_m2": 519, "lowest_plasma_frequency_eV": 0.17, "highest_plasma_frequency_eV": 0.88, "resistivity_times_mean_free_path_along_best_axis_1e-16_ohm_m2": 326, "resistivity_times_mean_free_path_along_worst_axis_1e-16_ohm_m2": null}, "ground_state": {"method": "r²SCAN+rVV10", "program": "dft", "energy_above_hull_meV_per_atom": 72, "magnetic_order": "none"}, "notes_on_the_results": {"notes": ["The plasma frequency is 0.88 eV along c, 0.79 along a and 0.17 along b, with a root mean square of 0.69. On their own k-mesh, these sums have 0.029 states per eV and atom at the Fermi level.", "The resistivity times λ is 326 × 10⁻¹⁶ Ω m² along c, 393 along a and 6100 along b, with a harmonic mean of 519. A product of over 999 isn't given as a value, since it is only rough, and the k-mesh's noise can make it far too low.", "These figures aren't quite converged: between the two densest k-meshes that were used, the lowest, the middle and the highest plasma frequency differ by 0.00, 0.02 and 0.04 eV, and their root mean square by 4%.", "A plasma frequency under 0.2 eV may be mostly the k-mesh's noise.", "In this method it has few carriers, whose number rests on a slight overlap of the bands, so these figures are only rough.", "The remaining notes are on the crystal's structure and ground state.", "Another structure of this formula, one from the Materials Project in space group P-3m1, lies 69 meV per atom below the crystal.", "The ground state's bands, in r²SCAN+rVV10, touch or overlap only slightly, and that functional can close a real gap."]}, "run_times": {"this_property": ["r²SCAN+rVV10 single point with band energies (4 atoms, 160 k-points, bands at 98 k-points): 15 s on 4 vCPUs (AMD EPYC).", "r²SCAN+rVV10 single point with band energies, 14 runs (4 atoms, 160 k-points): from 5 s (bands at 320 k-points) to 45 s (bands at 3,675 k-points) on 16 vCPUs (AMD EPYC), summing to 5.4 min.", "BoltzTraP2, band interpolation and Boltzmann transport, 4 runs (4 atoms, 3 bands): from 4 s (98 irreducible k-points) to 15 s (1,734 irreducible k-points) on 4 vCPUs (AMD EPYC), summing to 30 s.", "BoltzTraP2, band interpolation and Boltzmann transport, 2 runs (4 atoms, 3 bands): 76 s (5,117 irreducible k-points) and 24 min (14,700 irreducible k-points) on 32 vCPUs (AMD EPYC).", "Together these used 15 vCPU-hours."]}}